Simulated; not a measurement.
{"material": "amorphous Zn₇₆Ga₉Sn₈Al₇ oxide", "family": "amorphous oxide semiconductors", "design": {"base": "Zn", "second": "Ga", "second_percent": 9, "third": "Sn", "third_percent": 8, "fourth": "Al", "fourth_percent": 7}, "nominal_atomic_percent": {"Al": 3.24, "Ga": 4.17, "O": 53.7, "Sn": 3.7, "Zn": 35.19}, "method": "One cell of this glass, which learned potentials quenched from the melt and DFT then relaxed. One cell's values scatter about the glass's. Springs kept the hot anions from pairing. So fast a quench leaves more disorder than a real glass has, and the composition may really crystallise or unmix. VASP then calculated the cells in r²SCAN+rVV10 at one k-point, without spin. A cell counts as relaxed if no force is over 0.15 eV/Å. A learned potential proposes how the ions follow a strain or a field, and directions in which it slides are pinned. That can leave one cell's modulus a fifth too high. The moduli are Voigt's averages, an upper bound. Neighbours are counted within 1.32 times the cation's usual distance to its three nearest anions, and their means are over the cations. The mean bond length averages each kind of bond's median. The formation energy is from the elements' crystals and molecules, whose runs had their own cutoff and k-meshes, with no correction. The electrons' responses are plain r²SCAN's. ε∞ is from our DFT code, by perturbation theory on a 3×3×3 mesh, with the cells as VASP had relaxed them. The ions' part of κ is VASP's, with Born charges from a finite field at one k-point. The spectrum is VASP's, of independent electrons on a 3×3×3 mesh, with the empty bands raised by HSE06's shift. Tauc's line is fitted where α is 30,000 to 200,000 per cm, and no gap is given where it ends well below the cells' lowest transitions. The index is at 633 nm, from our DFT code's ε∞, with that spectrum's dispersion.", "check_against_measurements": {"summary": "Against measurements on dense films and bulk glasses of oxides and oxynitrides, this method's mean error, and its root-mean-square error in a change, were: density 1% low and 5% (45 cases); Young's modulus 18% low and 21% (29 cases); index 1% high and 3% (34 cases); dielectric constant κ 3% low and 37% (76 cases); Tauc gap 13% low and 23% (31 cases, and 1 with no value). Over amorphous materials of all sorts, they were 1% high and 2% for 50 bond lengths, and 1% high and 13% for 53 coordination numbers. No formation energy or thermal conductivity was compared. Those cases had ε∞ from VASP's finite field at one k-point, so the index and κ with our DFT code's ε∞ haven't been compared with measurements.", "properties": {"density": {"bar": "met", "least_change_taken_as_resolved": "12%"}, "Young's modulus": {"bar": "missed, with an error in a change of 21% (23% among films), against a bar of 11% and 64% for predicting no change", "least_change_taken_as_resolved": "26%"}, "refractive index": {"bar": "missed, with an error in a change of 4.1% among films, against a bar of 3.5% and 19% for predicting no change", "least_change_taken_as_resolved": "7%"}, "dielectric constant κ": {"bar": "missed, with an error in a change of 37% (45% among films), against a bar of 15% and 90% for predicting no change", "least_change_taken_as_resolved": "57%"}, "mean bond length": {"bar": "missed, with an error in a change of 2.7% among films, against a bar of 2% and 22% for predicting no change", "least_change_taken_as_resolved": "4%"}, "mean coordination number": {"bar": "missed, with an error in a change of 13% (15% among films), against a bar of 10% and 69% for predicting no change", "least_change_taken_as_resolved": "17%"}}}, "atoms_in_the_cell": {"Al": 4, "Ga": 4, "O": 53, "Sn": 3, "Zn": 35}, "density_g_per_cm3": 5.518, "youngs_modulus_gpa": 105.723, "mean_coordination": 4.543, "mean_bond_length_angstrom": 1.976, "formation_energy_ev_per_atom": -1.784, "static_dielectric_constant": 12.11, "refractive_index": 2.052, "bulk_modulus_gpa": 108.038, "shear_modulus_gpa": 39.54, "electronic_dielectric_constant": 4.015, "hse06_gap_between_levels_at_gamma_ev": 2.66, "failures": [], "structure_from_the_learned_potential": {"cubic_cell_side_angstrom": 10.56, "positions_angstrom": {"Al": [[6.282, 6.361, 4.829], [5.309, 7.88, 2.613], [3.348, 0.017, 6.563], [6.046, 0.446, 5.836]], "Ga": [[0.96, 6.787, 3.054], [1.496, 5.957, 8.284], [4.696, 0.464, 3.353], [9.571, 2.469, 0.35]], "O": [[3.097, 4.045, 2.098], [3.572, 3.752, 4.964], [0.132, 5.554, 6.835], [5.074, 0.033, 7.329], [3.087, 5.452, 9.896], [6.44, 0.003, 4.021], [4.286, 9.382, 2.611], [6.463, 8.065, 8.608], [6.539, 2.163, 5.956], [2.692, 0.393, 8.273], [2.099, 5.964, 4.213], [2.95, 8.804, 6.591], [7.15, 1.22, 8.814], [0.769, 10.425, 1.305], [8.878, 6.621, 8.626], [10.536, 1.401, 9.739], [2.815, 5.715, 7.043], [9.441, 1.607, 6.552], [2.486, 2.627, 10.55], [3.112, 8.896, 0.058], [7.443, 9.938, 6.296], [9.131, 9.736, 8.849], [5.91, 4.842, 3.859], [8.282, 6.056, 0.792], [0.478, 5.039, 9.606], [5.501, 5.975, 6.45], [2.933, 1.133, 2.651], [0.226, 3.306, 1.532], [4.797, 3.109, 8.348], [6.281, 5.563, 9.361], [1.3, 8.579, 3.397], [8.709, 3.434, 9.625], [6.0, 3.504, 0.688], [6.166, 8.424, 1.098], [6.934, 7.479, 3.433], [8.319, 3.058, 3.662], [7.867, 4.323, 7.115], [4.673, 7.136, 4.349], [9.076, 10.194, 3.916], [4.33, 6.552, 1.903], [9.872, 6.076, 3.602], [1.796, 3.129, 7.372], [9.63, 8.291, 1.213], [0.78, 3.206, 4.583], [7.774, 6.899, 5.755], [10.265, 8.567, 6.088], [1.798, 0.506, 5.602], [1.066, 7.68, 8.889], [4.92, 0.938, 0.156], [8.319, 1.434, 1.25], [5.422, 2.167, 2.944], [1.272, 6.33, 1.295], [4.3, 0.759, 5.163]], "Sn": [[3.852, 5.327, 3.47], [7.066, 6.353, 7.654], [1.764, 4.455, 0.57]], "Zn": [[4.187, 2.476, 1.357], [7.006, 9.822, 8.227], [6.946, 7.311, 10.356], [1.478, 4.728, 5.659], [8.511, 7.086, 2.368], [10.028, 9.87, 10.514], [10.035, 6.692, 10.528], [6.758, 3.617, 2.527], [9.504, 4.681, 8.242], [3.153, 7.045, 0.449], [2.437, 2.116, 4.261], [6.751, 1.624, 0.135], [5.333, 3.016, 4.779], [4.751, 4.481, 9.772], [2.435, 9.566, 1.962], [10.241, 9.501, 2.647], [8.312, 3.014, 5.645], [7.559, 8.966, 4.557], [10.053, 3.946, 3.34], [1.43, 9.093, 5.315], [9.08, 1.153, 8.429], [9.358, 10.324, 5.885], [9.697, 6.68, 5.577], [0.719, 2.02, 6.226], [1.508, 1.596, 1.359], [3.608, 3.912, 7.059], [3.894, 7.16, 6.266], [7.945, 1.075, 3.161], [1.654, 1.957, 8.88], [4.517, 1.183, 8.824], [9.905, 8.184, 7.99], [2.366, 9.101, 8.787], [6.695, 2.916, 7.853], [4.89, 9.625, 0.444], [7.487, 4.569, 10.522]]}}, "structure_relaxed_by_dft": {"cubic_cell_side_angstrom": 10.529, "positions_angstrom": {"Al": [[6.268, 6.336, 4.809], [5.309, 7.857, 2.602], [3.328, 0.02, 6.546], [6.029, 0.438, 5.829]], "Ga": [[0.955, 6.77, 3.043], [1.493, 5.94, 8.26], [4.678, 0.454, 3.343], [9.543, 2.459, 0.353]], "O": [[3.082, 4.029, 2.094], [3.572, 3.743, 4.944], [0.124, 5.538, 6.813], [5.05, 0.014, 7.306], [3.071, 5.44, 9.855], [6.411, 10.509, 4.027], [4.271, 9.338, 2.594], [6.419, 8.037, 8.591], [6.535, 2.149, 5.945], [2.671, 0.402, 8.245], [2.094, 5.942, 4.201], [2.931, 8.777, 6.578], [7.112, 1.207, 8.798], [0.754, 10.401, 1.302], [8.839, 6.601, 8.612], [10.512, 1.39, 9.707], [2.812, 5.714, 7.015], [9.409, 1.626, 6.541], [2.488, 2.622, 10.517], [3.102, 8.875, 0.044], [7.433, 9.915, 6.296], [9.096, 9.712, 8.811], [5.899, 4.821, 3.843], [8.293, 5.999, 0.802], [0.469, 5.0, 9.571], [5.478, 5.936, 6.423], [2.922, 1.122, 2.645], [0.228, 3.303, 1.528], [4.782, 3.096, 8.319], [6.263, 5.538, 9.333], [1.296, 8.561, 3.381], [8.672, 3.391, 9.567], [5.97, 3.498, 0.681], [6.178, 8.403, 1.096], [6.922, 7.446, 3.422], [8.299, 3.066, 3.645], [7.842, 4.325, 7.082], [4.667, 7.125, 4.331], [9.043, 10.168, 3.923], [4.343, 6.519, 1.886], [9.834, 6.053, 3.595], [1.803, 3.146, 7.341], [9.592, 8.273, 1.2], [0.777, 3.191, 4.564], [7.74, 6.902, 5.742], [10.231, 8.538, 6.059], [1.775, 0.5, 5.583], [1.037, 7.657, 8.886], [4.894, 0.929, 0.167], [8.293, 1.42, 1.257], [5.425, 2.153, 2.931], [1.271, 6.315, 1.283], [4.272, 0.777, 5.155]], "Sn": [[3.844, 5.307, 3.457], [7.033, 6.336, 7.634], [1.758, 4.443, 0.563]], "Zn": [[4.169, 2.463, 1.356], [6.981, 9.789, 8.226], [6.951, 7.276, 10.334], [1.482, 4.709, 5.648], [8.483, 7.064, 2.357], [9.987, 9.851, 10.479], [10.031, 6.684, 10.492], [6.75, 3.614, 2.505], [9.48, 4.652, 8.214], [3.157, 7.03, 0.443], [2.433, 2.103, 4.258], [6.721, 1.612, 0.143], [5.336, 3.004, 4.764], [4.732, 4.463, 9.749], [2.423, 9.536, 1.94], [10.2, 9.489, 2.644], [8.294, 3.03, 5.619], [7.544, 8.92, 4.572], [10.031, 3.945, 3.324], [1.425, 9.058, 5.292], [9.04, 1.166, 8.405], [9.345, 10.308, 5.885], [9.662, 6.654, 5.553], [0.714, 2.026, 6.216], [1.502, 1.596, 1.359], [3.63, 3.927, 7.024], [3.889, 7.151, 6.241], [7.908, 1.072, 3.169], [1.652, 1.97, 8.848], [4.5, 1.178, 8.803], [9.86, 8.156, 7.955], [2.336, 9.082, 8.757], [6.682, 2.907, 7.834], [4.884, 9.588, 0.434], [7.472, 4.542, 10.479]]}}, "run_times": ["r²SCAN response to a field in our DFT code, 4 runs (97 to 104 atoms): 25 to 29 s each on one H100."]}